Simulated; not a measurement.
{"formula": "Cu4InGa", "space_group": "F-43m", "property": "relaxed structure and formation energy", "method": {"name": "r²SCAN", "program": "dft", "known_error": "On alloys and other crystals with few anions or none in our tests, it missed measured formation enthalpies by 0.05 eV per atom and volumes by 1.5% on average. Its competing phases and elements may have used any of our builds. Put on one zero, their energies agreed within 0.13 meV per atom in nine of ten, but about one magnetic run in fifty ended in another state."}, "notes": ["A learned potential took the relaxation's first steps, and DFT finished it. No distortion of lower symmetry was looked for, except any that an order of spins or orbitals brings, so the crystal may be unstable against one.", "The hull is built from a list of measured and predicted phases of these elements, in the same method. Most of those were relaxed by a learned potential and then loosely by DFT, which in a few left the potential's cell as it was.", "In our tests the cohesive energies of 22 transition metals missed by 0.4 eV per atom on average, and a compound carries its elements' errors in proportion.", "The states at the Fermi level are averaged over about 0.1 eV.", "The formation energy is relative to fcc Cu, tetragonal In and α-Ga.", "Our list of phases has no other structure of this formula, so none was compared."], "structure": {"cell": {"a": 6.924}, "sites": [["Cu", "16e", 0.6248, 0.6248, 0.6248], ["In", "4a", 0, 0, 0], ["Ga", "4c", 0.25, 0.25, 0.25]], "relaxed_in": "r²SCAN", "before_relaxation": {"source": "a calculated one from the Alexandria database", "space_group": "F-43m", "cell": {"a": 7.038}, "sites": [["Cu", "16e", 0.6248, 0.6248, 0.6248], ["In", "4a", 0, 0, 0], ["Ga", "4c", 0.25, 0.25, 0.25]]}}, "values": {"formation_energy_eV_per_atom": -0.004, "energy_above_hull_meV_per_atom": 87, "cohesive_energy_eV_per_atom": 3.47, "band_gap_eV": 0.0, "states_at_fermi_level_per_eV_per_atom": 0.23, "unenhanced_sommerfeld_coefficient_mJ_per_K2_per_mol_of_atoms": 0.55, "density_g_per_cm3": 8.78, "volume_Å3_per_atom": 13.83, "magnetic_order": "none", "dimensions_of_bonding": 3, "is_polar": false, "nearest_neighbours_Å": {"Cu–Cu": 2.44, "Cu–Ga": 2.87, "Cu–In": 2.87}, "neighbours": {"Cu": "6 Cu (3 at 2.44 and 3 at 2.45 Å), 3 Ga at 2.87 Å and 3 In at 2.87 Å [icosahedron]", "In": "12 Cu at 2.87 Å and 4 Ga at 3.00 Å", "Ga": "12 Cu at 2.87 Å and 4 In at 3.00 Å"}, "lowest_mixture_of_other_formulas": [{"formula": "Cu4Ga", "space_group": "Pnma", "share_of_atoms": 0.417, "formation_energy_eV_per_atom": -0.087, "structure_is_by_analogy": true}, {"formula": "Cu3Ga", "space_group": "P6_3/mmc", "share_of_atoms": 0.333, "formation_energy_eV_per_atom": -0.105, "structure_is_from": "the Materials Project"}, {"formula": "CuIn2", "space_group": "Fm-3m", "share_of_atoms": 0.25, "formation_energy_eV_per_atom": -0.078, "structure_is_by_analogy": true}], "energy_above_that_mixture_meV_per_atom": 87}, "notes_on_the_results": {"notes": ["No lower state came from starting with parallel spins."]}, "run_times": {"relaxation_and_ground_state": ["The learned potential PET-MAD, first guess at the structure, which DFT may not use (6 atoms): 18 s on 4 vCPUs (Intel Xeon).", "r²SCAN single point, 5 runs (6 atoms): from 6 s (7×7×7 k-mesh, light settings) to 10 s (10×10×10 k-mesh) on 4 vCPUs (AMD EPYC), summing to 40 s.", "r²SCAN relaxation (6 atoms, 432 k-points, 5 steps): 10 s on 4 vCPUs (AMD EPYC).", "r²SCAN single point with band energies (6 atoms, 8×8×8 k-mesh, bands at 108 k-points): 14 s on 4 vCPUs (AMD EPYC).", "Together these used 5.5 vCPU-minutes."]}}